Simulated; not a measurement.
{"formula": "RuCuAl2", "space_group": "P4/mmm", "property": "Mössbauer parameters", "of": {"nucleus": "99Ru"}, "method": {"name": "r²SCAN", "program": "dft", "known_error": "In our tests its isomer shifts missed 11 measured ones by 0.06 mm/s on average, of a range of 1.9."}, "notes": ["The parameters are for atoms at rest. Velocities are for the γ ray of 89.4 keV. The coupling is eQVzz, for the excited level's tabulated quadrupole moment Q of +231 mb (Stone, IAEA, INDC(NDS)-0833, 2021).", "The isomer shift is against Ru metal, from the density at the nucleus by a straight line that is fitted to the measured shifts of 11 sites. Four of those are complex ions, which we calculated in salts of our own choice. We haven't compared this nucleus's calculated couplings with measured ones."], "structure": {"cell": {"a": 4.152, "c": 3.023}, "sites": [["Ru", "1a", 0, 0, 0], ["Cu", "1c", 0.5, 0.5, 0], ["Al", "2e", 0, 0.5, 0.5]], "relaxed_in": "r²SCAN", "starting_structure": "a calculated one from the Alexandria database"}, "values": {"sites": {"Ru": {"isomer_shift_mm_per_s": -0.39, "quadrupole_coupling_mm_per_s": -0.35, "Vzz_1e21_V_per_m2": -4.53, "asymmetry": 0, "Vzz_axis": "along c"}}}, "ground_state": {"method": "r²SCAN", "program": "dft", "energy_above_hull_meV_per_atom": 35, "magnetic_order": "none"}, "notes_on_the_results": {"notes": ["By Löwdin's projections, Ru's d orbitals hold 7.75 electrons, and dxy + dx²−y² − (dxz + dyz)/2 − dz² is +0.11, with z along the axis of Vzz. These counts move charge from anions to cations, so they compare only between sites with like neighbours, and to about 0.03 electron. A positive imbalance makes Vzz more positive, but uneven p orbitals, which aren't counted, often outweigh it."]}, "run_times": {"this_property": ["r²SCAN single point with electric field gradients (4 atoms, 18,772 k-points): 17 s on 16 vCPUs (Intel Xeon).", "r²SCAN single point with electric field gradients (4 atoms, 7,200 k-points): 31 s on 4 vCPUs (Intel Xeon).", "r²SCAN single point (4 atoms, 3,840 k-points): 17 s on 4 vCPUs (Intel Xeon).", "Together these used 7.7 vCPU-minutes."]}}